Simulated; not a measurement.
{"formula": "CaMoON2", "space_group": "P1", "property": "band gap", "method": {"name": "HSE06, without phonons or spin–orbit coupling, but for the values that name the coupling", "program": "dft", "known_error": "In our tests on 150 semiconductors to which it gave 1 to 4 eV, HSE06 missed the measured gap by 0.3 eV on average, and was up to about 1 eV too narrow in ionic ones."}, "structure": {"cell": {"a": 5.52, "b": 5.571, "c": 9.635, "alpha": 75.06, "beta": 73.56, "gamma": 60.94}, "sites": [["Ca", "1a", 0, 0, 0], ["Ca", "1a", 0.2271, 0.3067, 0.2477], ["Ca", "1a", 0.4859, 0.5404, 0.4799], ["Ca", "1a", 0.7353, 0.7788, 0.7497], ["Mo", "1a", 0.1126, 0.1623, 0.6151], ["Mo", "1a", 0.4022, 0.3818, 0.857], ["Mo", "1a", 0.6352, 0.6327, 0.1074], ["Mo", "1a", 0.8485, 0.9261, 0.3713], ["O", "1a", 0.2643, 0.6912, 0.2834], ["O", "1a", 0.2798, 0.1451, 0.8042], ["O", "1a", 0.483, 0.0238, 0.0675], ["O", "1a", 0.7793, 0.6773, 0.2918], ["N", "1a", 0.0041, 0.5163, 0.5531], ["N", "1a", 0.0167, 0.0548, 0.4848], ["N", "1a", 0.2991, 0.6751, 0.7273], ["N", "1a", 0.4754, 0.5593, 0.9933], ["N", "1a", 0.5246, 0.0331, 0.5101], ["N", "1a", 0.7684, 0.2188, 0.2304], ["N", "1a", 0.7817, 0.1756, 0.7825], ["N", "1a", 0.9821, 0.5384, 1.0008]], "relaxed_in": "r²SCAN", "starting_structure": "a calculated one from the Open Quantum Materials Database"}, "values": {"band_gap_eV": 1.74, "gap_type": "direct", "valence_top_at": "Γ", "conduction_bottom_at": "Γ", "least_direct_gap_eV": 1.74, "band_gap_with_spin_orbit_eV": 1.73}, "ground_state": {"method": "r²SCAN", "program": "dft", "energy_above_hull_meV_per_atom": 88, "band_gap_eV": 1.14, "magnetic_order": "none"}, "notes_on_the_results": {"notes": ["The gap with spin–orbit coupling is HSE06's, less the 0.01 eV that the coupling takes from the gap in r²SCAN on this structure."]}, "run_times": {"this_property": ["HSE06 single point with band energies (20 atoms, 75 k-points, bands at 7 k-points): 74 s on 16 vCPUs (AMD EPYC).", "r²SCAN+SOC single point with band energies (20 atoms, 32 k-points, with a search for the band edges over many further k-points): 74 s on 16 vCPUs (AMD EPYC).", "Together these used 39 vCPU-minutes.", "Of these, the runs added for a study of the band edges with spin–orbit coupling (methods run: r²SCAN+SOC) used 20 vCPU-minutes.", "A calculation may also rest on runs that weren't added for it."]}}